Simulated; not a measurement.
{"formula": "ErIr3B2", "space_group": "P6/mmm", "property": "optical response and colour of a metal", "method": {"name": "r²SCAN", "program": "our DFT code", "known_error": "In our tests on 21 metals, its reflectance near 633 nm missed the measured one by 4 percentage points in the median, but by 19 to 28 in copper, TiN and AuAl₂, and in an earlier test by 38 in VN."}, "notes": ["The spectrum is that of independent particles, without local fields or spin–orbit coupling. The free electrons' damping isn't calculated, but taken as 0.1 eV. The transitions between bands are smeared by 0.1 eV, and their lifetimes, which would smooth peaks and dips, are left out.", "A reflectance is a flat surface's at normal incidence, and the colour is that of its mirror reflection in daylight. They and ε are means over polarisations. The film is free-standing and has that mean ε, and the sunlight is AM1.5G. The sphere is far smaller than the wavelength, and a value for a range is a mean over photon energy. The dip is the lowest clear local minimum from 390 to 750 nm, and its place is only rough.", "The 4f electrons of Er are held in the core, so every transition from or to them is missing.", "The lowest plasmon is taken as the first energy at which ε₁ rises through zero with an ε₂ under 2, or under 5 if that zero is sharp. The strongest peak of energy loss can lie far higher. Over 8 eV ε₁ often grazes zero, so the plasmon can be many eV wide, and another zero could have counted. Its energy hasn't been tested against measurement.", "The remaining notes are on the crystal's structure and ground state.", "Er is calculated as trivalent, with its 4f electrons held in the core, so their moment and levels are left out. Its PAW file is pslibrary's, regenerated with an added f projector that was set by agreement with VASP.", "The ground state's values with spin–orbit coupling are our DFT code's without it, plus the changes that VASP finds in r²SCAN, since our DFT code can't add it with our PAW files that hold 4f electrons in the core."], "structure": {"cell": {"a": 5.422, "c": 3.119}, "sites": [["Er", "1a", 0, 0, 0], ["Ir", "3g", 0.5, 0, 0.5], ["B", "2c", "1/3", "2/3", 0]], "relaxed_in": "r²SCAN", "starting_structure": "a measured one from the Crystallography Open Database"}, "values": {"unscreened_plasma_energy_of_free_electrons_eV": 4.44, "least_unscreened_plasma_energy_over_polarisations_eV": 3.29, "polarisation_of_plasmon_and_onset": "along c", "lowest_plasmon_eV": 22.11, "interband_onset_eV": null, "reflectance_percent": {"450 nm": 46, "550 nm": 58, "633 nm": 53, "650 nm": 52}, "permittivity_at_633_nm": {"ε1": 8.1, "ε2": 16}, "dip_in_reflectance": {"wavelength_nm": 680, "reflectance_percent": 51}, "interband_ε2": {"0.5 eV": 59, "0.75 eV": 40, "1 eV": 24, "1.25 eV": 21, "1.5 eV": 19, "2 eV": 17, "3 eV": 18, "5 eV": 9.6}, "colour_CIELAB": {"L*": 80, "a*": -4, "b*": 9, "C*": 10}, "sunlight_absorbed_by_an_opaque_piece_percent": 43, "daylight_through_a_10_nm_film_percent": 23, "width_of_hyperbolic_range_eV": 0.0, "absorption_of_a_small_sphere_in_water_um2_per_um3": {"400 to 700 nm": 15, "700 to 1350 nm": 4.8}, "mean_interband_ε2_from_800_to_2500_nm": 31}, "ground_state": {"method": "r²SCAN", "program": "our DFT code", "energy_above_hull_meV_per_atom": 5, "magnetic_order_without_4f_moments": "none"}, "notes_on_the_results": {"notes": ["The free electrons' plasma energy is 4.44 eV (3.3 across c and 6.1 along c). The plasmon is given for light polarised along c, where the crystal conducts best. That polarisation's ε₁ first rises through zero at 2.87 eV, but with an ε₂ of 6.1 that is too damped to count as a plasmon. The lowest zero that is sharp, or has little loss, is the plasmon at 22.11 eV.", "Up to 8 eV, the mean ε₂ of the transitions between bands has a local peak of 22 at 2.2 eV. For light polarised along c, the ε₂ of the transitions between bands is already over 1 at 0.3 eV, the lowest energy that is looked at, so no onset is given. A clear window, in which it stays under 1 just above the plasmon, is looked for only where the plasmon lies under 5 eV.", "At 633 nm, by axis, ε is 18 + 16i across c and −12 + 16i along c. Depending on the polarisation, it reflects 46% across c and 68% along c, a contrast of 22 points.", "Between 0.5 and 5 eV, a small sphere of it in water absorbs with its most prominent peak at 2.73 eV, where its cross-section for each volume is 22 μm² per μm³ and ε is −2.1 + 6.5i for the polarisation that absorbs most. By 5 eV that cross-section has risen further, to 40. The sphere's plasmon needs ε₁ near −3.5 and a small ε₂.", "From 0.50 eV to 2.87 eV, ε₁ is negative for one polarisation and positive for another, and that is the widest of several such stretches. But to count as hyperbolic it has to be larger in size than ε₂ in both, and no such range is 0.05 eV wide. Within that stretch it comes nearest at 2.07 eV, where ε is 20 + 23i across c and −11 + 14i along c.", "The remaining notes are on the crystal's structure and ground state.", "The crystal's relaxation began in space group C2/m with 6 atoms in the primitive cell, and ended within 0.03 Å of the higher symmetry of space group P6/mmm."]}, "run_times": {"this_property": ["Our DFT code, r²SCAN single point with independent-particle optics (6 atoms, 720 k-points, 46 empty bands): 11 min on 4 vCPUs (AMD EPYC)."]}}